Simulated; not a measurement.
{"formula": "BaLaAgTe2S", "space_group": "Cmcm", "property": "surface energy and band edges", "of": {"face": "(0 1 1)", "termination": "Ag, with Te at 0.57 Å beneath it as cut"}, "method": {"name": "r²SCAN+rVV10 on a slab, with HSE06 for the band edges that are marked so", "program": "dft", "known_error": "In our tests on ten faces, ionisation energies were on average 0.4 eV off in HSE06 and 0.8 in r²SCAN, and up to 1.1 and 1.7 too low (MgO), and seven faces' affinities 0.3 and 0.4 eV off on average, and up to 0.9 and 1.2; the surface energy is untested."}, "notes": ["The band edges are the crystal's own, and leave out the face's states in the gap.", "The cut isn't flat, but goes round some atoms.", "The cut breaks 7.2 Ba–Te (3.60 to 3.61 Å), 2.4 Ag–Te (2.79 Å) and 2.4 La–S (2.94 Å) bonds per nm², besides 4.8 Ag–La (3.58 Å) contacts, for the two new faces together.", "The slab is bare and stoichiometric. A learned potential (PET-OMat) chose its cut and starting positions, from which r²SCAN+rVV10 relaxed it, with its middle held. A reconstruction may have been missed.", "The remaining notes are on the crystal's structure and ground state.", "r²SCAN+rVV10 puts Cu's and Ag's filled d levels too high, so such a compound's gap is typically 0.6 to 1.1 eV too narrow, and can close.", "With spin–orbit coupling a gap in r²SCAN+rVV10 is usually too narrow, so it needn't be nearer the real one than the gap without."], "structure": {"cell": {"a": 4.518, "b": 14.862, "c": 11.006}, "sites": [["Ag", "4c", 0, 0.4775, 0.25], ["Ba", "4c", 0, 0.7263, 0.25], ["La", "4a", 0, 0, 0], ["Te", "8f", 0, 0.3527, 0.0604], ["S", "4c", 0, 0.07, 0.25]], "relaxed_in": "r²SCAN+rVV10", "starting_structure": "a calculated one from the Open Quantum Materials Database", "slab": {"atoms": 60, "thickness_A": 22.1, "surface_cell": {"a": 4.52, "b": 18.49, "gamma": 90.0}}}, "values": {"surface_energy_J_per_m2": 0.54, "ionisation_energy_eV": 5.38, "electron_affinity_eV": 4.05, "ionisation_energy_hse06_eV": 5.57, "electron_affinity_hse06_eV": 3.94, "gap_at_face_eV": 0.97, "filled_surface_states_above_valence_top_eV": 0.35, "tensile_surface_stress_averaged_over_directions_N_per_m": 0.6, "outer_atoms_move_out_from_slab_middle_A": {"Ag": -0.34}}, "ground_state": {"method": "r²SCAN+rVV10", "program": "dft", "energy_above_hull_meV_per_atom": 20, "magnetic_order": "none"}, "notes_on_the_results": {"notes": ["The values leave out spin–orbit coupling, which takes the crystal's gap from 1.32 to 1.16 eV, and can move both band edges."]}, "run_times": {"this_property": ["The learned potential PET-OMat, first guess at the structure, which DFT may not use (12 atoms): 9 s on 4 vCPUs (AMD EPYC).", "The learned potential PET-OMat, screening and relaxations of candidate slabs, 3 runs (at most 128 atoms): from 44 s (1 face) to 5.6 min (14 faces) on 16 vCPUs (AMD EPYC), summing to 7.2 min.", "r²SCAN+rVV10 relaxation in a fixed cell, 6 runs (4 k-points, cell with vacuum): from 32 s (36 atoms, 5 steps) to 2.4 min (96 atoms, 5 steps) on 16 vCPUs (Intel Xeon), summing to 10 min.", "r²SCAN+rVV10 single point, 9 runs (cell with vacuum): from 18 s (36 atoms, 3 k-points) to 84 s (96 atoms, 4 k-points) on 16 vCPUs (Intel Xeon), summing to 7.5 min.", "r²SCAN+rVV10 single point, 3 runs (12 atoms): from 20 s (32 k-points) to 32 s (44 k-points) on 4 vCPUs (Intel Xeon), summing to 83 s.", "r²SCAN+rVV10 single point with band energies, 3 runs (cell with vacuum): from 2.3 min (60 atoms, 10 k-points, bands at 13 k-points) to 6.5 min (96 atoms, 4 k-points, bands at 12 k-points) on 16 vCPUs (Intel Xeon), summing to 11 min.", "r²SCAN+rVV10 single point with band energies, 2 runs (12 atoms, bands at 1 k-point): 17 s (24 k-points) and 21 s (48 k-points) on 4 vCPUs (Intel Xeon).", "HSE06 single point with band energies (12 atoms, 48 k-points, bands at 2 k-points): 51 s on 16 vCPUs (AMD EPYC).", "HSE06 single point, 3 runs (cell with vacuum): from 91 s (36 atoms, 3 k-points) to 5.0 min (60 atoms, 2 k-points) on 16 vCPUs (Intel Xeon), summing to 11 min.", "Together these used 13 vCPU-hours.", "These runs were for 3 cuts of its faces together."]}}